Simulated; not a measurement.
{"formula": "CaZn2F6", "space_group": "P-31m", "property": "surface energy and band edges", "of": {"face": "(1 0 -1 1)", "termination": "F, with F at 0.33 Å and Zn at 0.69 Å beneath it as cut"}, "method": {"name": "r²SCAN on a slab, with HSE06 for the band edges that are marked so", "program": "dft", "known_error": "In our tests on ten faces, ionisation energies were on average 0.4 eV off in HSE06 and 0.8 in r²SCAN, and up to 1.1 and 1.7 too low (MgO), and seven faces' affinities 0.3 and 0.4 eV off on average, and up to 0.9 and 1.2; the surface energy is untested."}, "notes": ["The band edges are the crystal's own, and leave out the face's states in the gap.", "The cut breaks 5.7 Ca–F (2.28 Å) and 5.7 Zn–F (2.03 Å) bonds per nm², for the two new faces together.", "The slab is bare and stoichiometric. A learned potential (PET-OMat) chose its cut and starting positions, from which r²SCAN relaxed it, with its middle held. A reconstruction may have been missed.", "The remaining notes are on the crystal's structure and ground state.", "The gap of a halide in r²SCAN is typically 25 to 35% too narrow, by our tests."], "values": {"surface_energy_J_per_m2": 0.56, "ionisation_energy_eV": 8.46, "electron_affinity_eV": 2.98, "ionisation_energy_hse06_eV": 9.81, "electron_affinity_hse06_eV": 2.56, "gap_at_face_eV": 5.13, "filled_surface_states_above_valence_top_eV": 0.35, "tensile_surface_stress_averaged_over_directions_N_per_m": 0.7, "outer_atoms_move_out_from_slab_middle_A": {"F": -0.06}}, "structure": {"cell": {"a": 5.25, "c": 4.883}, "sites": [["Ca", "1a", 0, 0, 0], ["Zn", "2d", "1/3", "2/3", 0.5], ["F", "6k", 0.3516, 0, 0.2746]], "relaxed_in": "r²SCAN", "starting_structure": "a calculated one from the Alexandria database", "slab": {"atoms": 54, "thickness_A": 20.0, "surface_cell": {"a": 5.25, "b": 7.17, "gamma": 68.5}}}, "ground_state": {"method": "r²SCAN", "program": "dft", "energy_above_hull_meV_per_atom": 17, "magnetic_order": "none"}, "run_times": {"this_property": ["The learned potential PET-OMat, first guess at the structure, which DFT may not use (9 atoms): 6 s on 4 vCPUs (AMD EPYC).", "The learned potential PET-OMat, screening and relaxations of candidate slabs, 3 runs (at most 128 atoms): from 81 s (1 face) to 10 min (12 faces) on 16 vCPUs (AMD EPYC), summing to 13 min.", "r²SCAN relaxation in a fixed cell, 2 runs (36 atoms, cell with vacuum): 57 s (12 k-points, 6 steps) and 74 s (8 k-points, 5 steps) on 4 vCPUs (Intel Xeon).", "r²SCAN relaxation in a fixed cell, 6 runs (cell with vacuum): from 11 s (27 atoms, 16 k-points, 4 steps) to 29 s (90 atoms, 8 k-points, 4 steps) on 16 vCPUs (AMD EPYC), summing to 2.2 min.", "r²SCAN single point, 10 runs: from 9 s (9 atoms, 96 k-points) to 37 s (36 atoms, 15 k-points, cell with vacuum) on 4 vCPUs, summing to 3.2 min.", "r²SCAN single point, 6 runs (cell with vacuum): from 10 s (54 atoms, 6 k-points) to 28 s (90 atoms, 12 k-points) on 16 vCPUs (AMD EPYC), summing to 1.7 min.", "r²SCAN single point with band energies, 4 runs (cell with vacuum): from 40 s (54 atoms, 15 k-points, bands at 18 k-points) to 78 s (90 atoms, 12 k-points, bands at 22 k-points) on 16 vCPUs, summing to 3.7 min.", "r²SCAN single point with band energies, 2 runs (9 atoms, bands at 1 k-point): 5 s (4×4×4 k-mesh) and 5 s (80 k-points) on 4 vCPUs (AMD EPYC).", "HSE06 single point with band energies (9 atoms, 4×4×4 k-mesh, bands at 1 k-point): 12 s on 16 vCPUs (AMD EPYC).", "HSE06 single point, 4 runs (cell with vacuum): from 13 s (27 atoms, 9 k-points) to 66 s (54 atoms, 6 k-points) on 16 vCPUs, summing to 2.7 min.", "Together these used 6.6 vCPU-hours.", "These runs were for 4 cuts of its faces together."]}}